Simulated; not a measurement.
{"formula": "LiCu(SO4)F", "space_group": "C2/c", "property": "electronic permittivity and Born charges", "method": {"name": "HSE06 perturbation theory, with the ions held, on the structure from r²SCAN, in its magnetic order and averaged over that order's domains", "program": "dft", "known_error": "In our tests of HSE06 on 15 magnetic insulators, beside four in which it gave no value or didn't finish, the electronic permittivity was typically 6% from the measured one, and no crystal's mean error was much over 10%, except in two compounds of Eu, whose values were 20 and 51% too high."}, "notes": ["The indices and the reflectance, at normal incidence, hold well below the gap and above the vibrations, and the polarisability is by Clausius and Mossotti's relation. A single permittivity is a mean over directions, and the single index and the reflectance follow from the mean electronic permittivity. The principal indices are listed lowest first, and the birefringence is their spread.", "Tensors have x along a and y in the plane of a and b, and a Born tensor is that of the atom at its site's listed position, with a row for each direction of the field. An element's sites are numbered in the structure's order.", "The structure's stability wasn't tested in HSE06.", "The remaining notes are on the crystal's structure and ground state.", "r²SCAN can choose the wrong magnetic order, or give one to a crystal that really has none."], "caution": "The crystal's structure or ground state is in some doubt; see the notes after the results.", "values": {"electronic_permittivity": 2.65, "refractive_index": 1.63, "principal_refractive_indices": [1.551, 1.633, 1.7], "birefringence": 0.148, "reflectance_below_the_gap": 0.057, "electronic_polarisability_Å3_per_formula_unit": 7.42, "electronic_permittivity_tensor": [[2.63, 0, -0.09], [0, 2.89, 0], [-0.09, 0, 2.44]], "born_charges_e": [{"site": "Li", "mean": 1.22, "tensor": [[1.25, -0.04, 0], [0, 1.1, -0.05], [-0.02, -0.02, 1.32]]}, {"site": "Cu", "mean": 2.21, "tensor": [[2.28, 0.09, -0.23], [0.15, 2.62, 0.05], [-0.13, 0.01, 1.73]]}, {"site": "S", "mean": 3.73, "tensor": [[3.77, -0.05, 0.05], [0.13, 4.21, 0.07], [-0.31, 0.09, 3.2]]}, {"site": "O1", "mean": -1.34, "tensor": [[-1.08, -0.02, -0.37], [-0.03, -1.11, 0.14], [-0.25, 0.08, -1.81]]}, {"site": "O2", "mean": -1.58, "tensor": [[-1.2, -0.43, 0.23], [-0.57, -2.49, 0.49], [0.24, 0.3, -1.03]]}, {"site": "O3", "mean": -1.58, "tensor": [[-0.92, -0.3, 0.14], [-0.35, -2.45, 0.6], [0.09, 0.44, -1.36]]}, {"site": "O4", "mean": -1.51, "tensor": [[-2.51, 0.2, 0.11], [0.17, -1.01, 0.05], [0.29, 0, -1.0]]}, {"site": "F", "mean": -1.16, "tensor": [[-1.58, 0.06, 0.05], [0.02, -0.86, 0], [0.09, 0.03, -1.05]]}]}, "structure": {"cell": {"a": 12.795, "b": 6.103, "c": 10.077, "beta": 117.19}, "sites": [["Li", "8f", 0.0445, 0.2313, 0.4947], ["Cu", "8f", 0.1417, 0.0982, 0.8318], ["S", "8f", 0.1707, 0.412, 0.2923], ["O", "8f", 0.0852, 0.4474, 0.1378], ["O", "8f", 0.1402, 0.2188, 0.3577], ["O", "8f", 0.1759, 0.4023, 0.8907], ["O", "8f", 0.209, 0.1224, 0.6935], ["F", "8f", 0.0275, 0.0866, 0.902]], "relaxed_in": "r²SCAN", "starting_structure": "a calculated one from the Materials Project"}, "ground_state": {"method": "r²SCAN", "program": "dft", "energy_above_hull_meV_per_atom": 4, "magnetic_order": "antiferromagnetic"}, "notes_on_the_results": {"notes": ["The remaining notes are on the crystal's structure and ground state.", "Without a U, the gap in r²SCAN of a compound with moments on an open d shell can be several times too narrow."]}, "run_times": {"this_property": ["HSE06 single point (64 atoms, 8 k-points, spin-polarised): 7.3 min on 16 vCPUs (Intel Xeon).", "HSE06 DFPT permittivity and Born charges with their ground state (64 atoms, 8 k-points, further k-points of its own for the field's response, spin-polarised): 69 min on 32 vCPUs (Intel Xeon).", "Together these used 39 vCPU-hours."]}}